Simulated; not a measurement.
{"material": "amorphous SiO₂/largely crystalline HfO₂ with an oxide layer of 50% Bi and 50% Zr", "family": "dipole layers between amorphous silica and largely crystalline hafnia", "design": {"dopant": "Bi", "codopant": "Zr", "share": 50}, "added_cations_1e14_per_cm2": {"Bi": 3.63, "Zr": 3.63}, "method": "Learned potentials made this structure. NEP89 quenched the two films, and PET-MAD relaxed them, and then, with every mass set to 25 u, melted the middle of the stack at 5000 K, held it at 3200 K for 4.5 ps, cooled it to 1400 K in 9 ps and then to 100 K, and relaxed it. r²SCAN at 500 eV (PAW, Γ point, dipole correction) then relaxed it for up to 12 steps, towards 0.12 eV/Å. Atoms tagged 0 stayed where the potentials put them, and those tagged 2 moved as one body. The undoped stacks' and crystalline oxides' values were calculated beforehand in the DFT code, with the same PAW files. A threshold shift is the vacuum step of a blank, which is the same stack with a layer of HfO₂, less this stack's.", "check_against_measurements": "This method missed its check: for six elements, differences between mean shifts were 0.32 V off, where 0.25 was allowed and predicting no change gives 0.44. That supports a large change's direction, and not its size. The other quantities are unchecked. No measured shift was compared for Bi. No measured shift was compared for Zr.", "limits": "There is no silicon channel, gate metal or fixed charge, and the layer was put at the interface by hand. The potentials have no explicit long-range electrostatics. PET-MAD's energies favour large dipoles more than r²SCAN's do, so it probably exaggerates differences between layers. The slab's free faces can set its gap. The melt's height is fixed by an assumed volume for each oxide, which the added thickness mostly repeats.", "note": "This is one small glass. Its step scatters from glass to glass by 0.6 to 1.2 V, depending on the layer, so only the mean of many is a prediction. A state's shares are as the DFT code divides it among the atoms, and another division would give other shares.", "zero_of_the_shifts": "The blank only adds HfO₂ to HfO₂, which should shift nothing, yet its vacuum step lies 0.26 ± 0.05 V from that of the stack with no layer, for an unknown cause. So the zero of these shifts is unsure by about that much, and those from the blank were mostly more negative than the measured ones.", "threshold_shift_of_all_cells_V": {"mean": -0.333, "standard_error": 0.068, "cells": 127, "mean_from_the_stack_with_no_layer": -0.069}, "r2SCAN": {"vacuum_step_hafnia_less_silica_eV": -2.169, "slab_gap_eV": 3.509, "highest_filled_state_shares": {"Si": 0.03, "O": 0.85, "Hf": 0.01, "Zr": 0.01, "Bi": 0.11}, "lowest_empty_state_shares": {"Si": 0.01, "O": 0.41, "Hf": 0.03, "Zr": 0.05, "Bi": 0.51}, "threshold_shift_V": -0.136, "largest_force_left_eV_per_angstrom": 0.092, "dopants": {"Bi": {"effective_coordination_number": 3.58, "oxygen_bond_angstrom": 2.175, "share_of_its_oxygens_on_Si": 0.24, "share_of_its_oxygens_on_Hf": 0.76}, "Zr": {"effective_coordination_number": 5.11, "oxygen_bond_angstrom": 2.084, "share_of_its_oxygens_on_Si": 0.35, "share_of_its_oxygens_on_Hf": 0.75}}, "Si_O_Si_bridges": 42, "oxygens_on_one_Si": 12, "O_O_bonds": 0}, "structure_from_the_learned_potentials": {"cell_angstrom": [10.5, 10.5, 29.0], "elements": "Si O Si Si Si O O Si O O Si O O O O O Si O Si O O O O Si O Si Si O O O O Si O O O Si Si Si O O O Si Si Si Si O Si O O O O O O Si O O Si O O O O O O O O O Si O O Si O O Hf Hf O O O O Hf O Hf O O O O O O O Hf O O O O Hf Hf O O O Hf Hf O O Hf Hf O O O Hf O O O O O O O Hf Hf O Hf O O O O O O O O Hf O Hf O Hf Hf O O Hf O Hf O Hf O Hf Hf O Zr O O O O Zr Bi O O O O O Bi O O Zr Bi O O Bi O Zr", "tags": "0001010000011000011101010110001101000011101101101010110000110100111010112122212111221112112122221221222122112211222122111122111212112112212211111111111111111111111111", "positions_angstrom": [[4.517, 4.554, 6.072], [3.075, 4.313, 6.766], [4.161, 9.939, 6.089], [7.756, 6.647, 11.404], [8.043, 7.101, 6.155], [4.089, 0.552, 10.141], [4.951, 3.144, 5.416], [3.866, 0.668, 8.57], [1.1, 3.578, 8.432], [8.564, 9.489, 8.521], [5.426, 1.963, 6.433], [7.297, 1.117, 13.388], [5.344, 2.361, 11.489], [9.339, 2.092, 8.161], [1.422, 2.11, 6.325], [8.844, 5.83, 5.558], [1.598, 0.598, 6.906], [5.162, 1.897, 14.937], [4.496, 1.01, 11.642], [7.774, 7.744, 10.195], [9.036, 8.365, 6.217], [4.357, 4.917, 11.368], [6.899, 2.22, 6.998], [0.019, 4.907, 14.448], [2.257, 0.732, 8.384], [4.976, 6.385, 11.006], [8.464, 9.197, 10.109], [7.51, 6.721, 7.653], [4.508, 1.939, 7.787], [8.569, 0.456, 6.264], [0.04, 8.982, 13.503], [10.251, 8.198, 12.128], [5.689, 4.797, 7.179], [10.462, 4.83, 12.824], [2.621, 10.382, 5.87], [6.006, 6.187, 7.951], [9.541, 4.578, 6.274], [8.461, 1.982, 6.779], [3.776, 7.458, 11.265], [5.541, 6.216, 9.498], [9.899, 9.154, 10.851], [9.264, 9.726, 7.054], [3.172, 4.496, 12.384], [2.57, 7.39, 12.375], [1.624, 3.633, 6.879], [10.304, 2.272, 12.713], [0.34, 3.569, 11.847], [5.227, 0.574, 5.618], [6.204, 6.825, 12.006], [0.638, 4.596, 6.015], [1.02, 5.915, 15.314], [5.017, 7.252, 7.231], [7.619, 10.286, 11.011], [6.944, 10.289, 12.506], [9.304, 4.631, 7.908], [4.519, 5.859, 5.081], [5.155, 7.275, 5.604], [0.322, 10.137, 7.098], [7.829, 5.114, 10.977], [1.13, 7.474, 11.652], [6.736, 7.377, 5.22], [6.642, 10.155, 16.349], [4.384, 8.617, 5.183], [4.37, 9.854, 7.729], [2.641, 5.889, 13.026], [10.033, 3.496, 10.426], [10.405, 1.994, 14.34], [8.979, 3.137, 5.757], [9.012, 7.137, 12.333], [10.008, 3.449, 8.793], [3.26, 1.171, 12.7], [9.131, 5.434, 15.053], [3.667, 2.783, 22.398], [1.731, 6.456, 19.726], [8.91, 1.372, 21.913], [3.669, 1.411, 23.873], [1.92, 3.901, 22.096], [0.881, 7.001, 17.948], [0.168, 2.786, 22.394], [7.14, 2.506, 20.248], [5.403, 1.171, 19.908], [7.231, 5.229, 19.925], [5.416, 1.372, 21.912], [3.665, 6.671, 23.844], [7.763, 7.724, 16.149], [8.841, 5.225, 17.924], [2.06, 2.218, 18.262], [1.922, 9.158, 22.084], [5.541, 6.606, 19.678], [5.234, 4.895, 18.529], [7.168, 4.231, 23.917], [2.864, 8.004, 16.343], [3.664, 4.229, 23.919], [0.171, 8.041, 22.365], [5.416, 5.379, 23.482], [8.916, 3.898, 22.102], [0.119, 2.445, 20.178], [3.673, 9.467, 23.903], [8.92, 0.116, 23.49], [1.438, 9.328, 14.893], [5.415, 3.899, 22.107], [0.17, 4.231, 23.911], [7.17, 8.038, 22.369], [3.72, 3.426, 18.277], [0.167, 6.671, 23.836], [5.413, 6.626, 21.89], [3.788, 0.029, 19.806], [7.338, 9.028, 18.044], [5.425, 9.156, 22.088], [1.92, 6.631, 21.886], [5.437, 2.261, 18.229], [6.561, 4.136, 13.605], [7.165, 1.413, 23.874], [0.172, 9.468, 23.903], [0.169, 1.412, 23.864], [8.892, 1.088, 19.731], [3.672, 8.038, 22.366], [7.165, 6.671, 23.845], [7.072, 3.757, 18.456], [3.625, 7.274, 20.096], [0.148, 5.172, 19.982], [3.145, 0.011, 15.58], [8.912, 6.627, 21.887], [7.174, 9.468, 23.908], [7.214, 7.779, 20.212], [3.703, 2.624, 20.268], [9.044, 10.274, 18.103], [1.919, 5.379, 23.475], [4.615, 5.921, 15.542], [7.165, 2.785, 22.4], [0.152, 10.464, 20.0], [5.307, 4.078, 15.081], [8.917, 5.379, 23.477], [0.212, 7.818, 20.237], [6.962, 10.466, 19.482], [5.422, 0.117, 23.492], [1.923, 1.374, 21.911], [8.893, 6.333, 19.796], [8.92, 9.156, 22.085], [1.923, 0.117, 23.489], [1.09, 0.918, 14.605], [1.945, 0.968, 19.806], [0.133, 9.034, 18.446], [3.509, 3.563, 16.264], [9.57, 6.793, 16.482], [8.746, 2.5, 18.284], [5.342, 10.262, 12.282], [5.634, 7.902, 18.124], [8.914, 7.749, 18.324], [3.173, 1.78, 14.564], [3.81, 9.593, 17.43], [2.597, 5.178, 18.298], [7.357, 9.045, 13.46], [6.809, 3.397, 16.358], [2.686, 8.429, 13.592], [0.072, 8.684, 16.274], [0.111, 3.658, 18.346], [9.09, 1.69, 15.18], [0.539, 3.414, 14.926], [2.792, 6.038, 16.349], [7.248, 3.201, 11.899], [3.673, 3.688, 13.688], [1.885, 9.956, 18.221], [6.165, 8.256, 14.938], [1.953, 3.67, 11.658], [7.106, 1.467, 15.43]]}, "structure_after_r2SCAN": {"cell_angstrom": [10.5, 10.5, 29.0], "elements": "Si O Si Si Si O O Si O O Si O O O O O Si O Si O O O O Si O Si Si O O O O Si O O O Si Si Si O O O Si Si Si Si O Si O O O O O O Si O O Si O O O O O O O O O Si O O Si O O Hf Hf O O O O Hf O Hf O O O O O O O Hf O O O O Hf Hf O O O Hf Hf O O Hf Hf O O O Hf O O O O O O O Hf Hf O Hf O O O O O O O O Hf O Hf O Hf Hf O O Hf O Hf O Hf O Hf Hf O Zr O O O O Zr Bi O O O O O Bi O O Zr Bi O O Bi O Zr", "tags": "0001010000011000011101010110001101000011101101101010110000110100111010112122212111221112112122221221222122112211222122111122111212112112212211111111111111111111111111", "positions_angstrom": [[4.517, 4.554, 6.072], [3.075, 4.313, 6.766], [4.161, 9.939, 6.089], [7.803, 6.494, 11.312], [8.043, 7.101, 6.155], [4.117, 0.444, 10.119], [4.951, 3.144, 5.416], [3.866, 0.668, 8.57], [1.1, 3.578, 8.432], [8.564, 9.489, 8.521], [5.426, 1.963, 6.433], [7.403, 1.021, 13.274], [5.41, 2.198, 11.464], [9.339, 2.092, 8.161], [1.422, 2.11, 6.325], [8.844, 5.83, 5.558], [1.598, 0.598, 6.906], [5.288, 1.661, 14.815], [4.571, 0.842, 11.611], [7.752, 7.697, 10.21], [9.036, 8.365, 6.217], [4.472, 4.723, 11.267], [6.899, 2.22, 6.998], [0.167, 4.586, 14.323], [2.257, 0.732, 8.384], [5.052, 6.221, 10.99], [8.51, 9.113, 10.075], [7.51, 6.721, 7.653], [4.508, 1.939, 7.787], [8.569, 0.456, 6.264], [0.141, 8.748, 13.385], [10.323, 7.972, 12.017], [5.689, 4.797, 7.179], [10.587, 4.563, 12.714], [2.621, 10.382, 5.87], [6.006, 6.187, 7.951], [9.541, 4.578, 6.274], [8.461, 1.982, 6.779], [3.838, 7.266, 11.209], [5.596, 6.171, 9.49], [9.956, 8.959, 10.778], [9.264, 9.726, 7.054], [3.281, 4.239, 12.246], [2.617, 7.127, 12.273], [1.624, 3.633, 6.879], [10.447, 1.988, 12.581], [0.467, 3.31, 11.746], [5.227, 0.574, 5.618], [6.279, 6.636, 12.02], [0.638, 4.596, 6.015], [1.132, 5.638, 15.141], [5.017, 7.252, 7.231], [7.735, 10.278, 10.925], [7.06, 10.193, 12.402], [9.304, 4.631, 7.908], [4.519, 5.859, 5.081], [5.155, 7.275, 5.604], [0.322, 10.137, 7.098], [7.822, 4.992, 10.778], [1.188, 7.228, 11.537], [6.736, 7.377, 5.22], [6.724, 9.84, 16.122], [4.384, 8.617, 5.183], [4.37, 9.854, 7.729], [2.704, 5.614, 12.891], [10.055, 3.367, 10.408], [10.541, 1.698, 14.2], [8.979, 3.137, 5.757], [9.098, 6.894, 12.228], [10.008, 3.449, 8.793], [3.338, 0.95, 12.666], [9.259, 5.015, 14.946], [3.774, 2.425, 22.129], [1.833, 6.117, 19.472], [9.018, 1.014, 21.644], [3.776, 1.053, 23.603], [2.027, 3.543, 21.827], [0.942, 6.643, 17.723], [0.276, 2.428, 22.124], [7.243, 2.169, 19.989], [5.516, 0.841, 19.634], [7.334, 4.901, 19.717], [5.523, 1.014, 21.643], [3.772, 6.312, 23.574], [7.896, 7.428, 15.873], [8.924, 4.882, 17.721], [2.182, 1.895, 17.989], [2.029, 8.8, 21.815], [5.653, 6.279, 19.42], [5.355, 4.575, 18.279], [7.275, 3.873, 23.648], [2.975, 7.668, 16.197], [3.771, 3.87, 23.649], [0.278, 7.683, 22.095], [5.523, 5.021, 23.213], [9.023, 3.54, 21.832], [0.231, 2.107, 19.897], [3.781, 9.109, 23.633], [9.028, -0.242, 23.221], [1.549, 9.065, 14.761], [5.523, 3.541, 21.837], [0.277, 3.873, 23.642], [7.278, 7.679, 22.099], [3.847, 3.112, 18.055], [0.274, 6.313, 23.567], [5.52, 6.268, 21.621], [3.89, -0.286, 19.577], [7.446, 8.686, 17.778], [5.532, 8.797, 21.818], [2.027, 6.272, 21.617], [5.548, 1.932, 17.949], [6.709, 4.01, 13.404], [7.272, 1.055, 23.605], [0.279, 9.11, 23.633], [0.277, 1.054, 23.594], [8.992, 0.748, 19.463], [3.779, 7.68, 22.097], [7.272, 6.313, 23.576], [7.203, 3.459, 18.228], [3.735, 6.962, 19.838], [0.265, 4.82, 19.738], [3.298, -0.269, 15.442], [9.019, 6.269, 21.618], [7.281, 9.11, 23.638], [7.325, 7.443, 19.952], [3.818, 2.306, 20.004], [9.145, 9.938, 17.856], [2.026, 5.021, 23.206], [4.763, 5.652, 15.322], [7.272, 2.427, 22.13], [0.248, 10.134, 19.756], [5.47, 3.824, 14.86], [9.024, 5.021, 23.208], [0.315, 7.48, 19.986], [7.057, 10.131, 19.216], [5.53, -0.241, 23.222], [2.031, 1.016, 21.642], [9.005, 5.994, 19.545], [9.027, 8.798, 21.816], [2.03, -0.241, 23.219], [1.206, 0.625, 14.509], [2.041, 0.634, 19.533], [0.24, 8.703, 18.212], [3.602, 3.324, 16.05], [9.685, 6.474, 16.268], [8.849, 2.161, 18.022], [5.459, 10.094, 12.205], [5.766, 7.536, 17.848], [9.012, 7.416, 18.077], [3.276, 1.56, 14.528], [3.953, 9.244, 17.231], [2.728, 4.86, 18.081], [7.556, 8.939, 13.293], [6.962, 3.148, 16.149], [2.772, 8.139, 13.5], [0.181, 8.366, 16.082], [0.226, 3.328, 18.076], [9.226, 1.434, 15.047], [0.741, 3.102, 14.77], [2.95, 5.706, 16.122], [7.334, 3.038, 11.704], [3.81, 3.438, 13.534], [1.995, 9.628, 17.985], [6.316, 7.992, 14.636], [2.072, 3.408, 11.507], [7.232, 1.202, 15.317]]}, "run_times": ["melt and quench of 2 cells with the learned potential PET-MAD, 64 runs (166 atoms): 2,964 to 5,564 s each on 4 vCPUs (AMD EPYC).", "r²SCAN relaxation, 128 runs (166 atoms): 110 to 725 s each on 16 vCPUs (AMD EPYC, Intel Xeon).", "HSE06 single point, 4 runs (166 atoms): 494 to 808 s each on 16 vCPUs (AMD EPYC, Intel Xeon)."]}